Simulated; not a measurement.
{"formula": "C14H12CoN4", "space_group": "C2/c", "property": "magnetic ground state among collinear orders", "method": {"name": "r²SCAN+rVV10", "program": "dft", "known_error": "On insulators without a U in our tests, it told rightly whether a magnet has a net moment or is an antiferromagnet in 124 of 135, missed measured ordered moments by 0.4 μB on average, and gave an order to 9 of 22 that really have none. Its competing phases and elements may have used one too. Put on one zero, their energies agreed within 0.13 meV per atom in nine of ten, but about one magnetic run in fifty ended in another state."}, "notes": ["The moments are spins alone, and a site's is that within a sphere whose radius is about 0.4 of its atom's shortest bond.", "Without a U, the gap in r²SCAN+rVV10 of a compound with moments on an open d shell can be several times too narrow."], "caution": "Some of these results are doubtful; see the notes after them.", "values": {"magnetic_order": "antiferromagnetic", "kind_of_order_is_decided_in_this_method": true, "net_moment_μB_per_formula_unit": 0.0, "site_moments_μB": {"Co": [2.37, -2.37]}, "list_of_orders": [{"order": "the ground state's order (spins opposed in all of the Co–Co pairs at 3.64 Å, none at 7.51 Å and none at 12.94 Å)", "energy_meV_per_magnetic_atom": -7.8}, {"order": "spins opposed in all of the Co–Co pairs at 3.64 Å, none at 7.51 Å and all at 12.94 Å", "energy_meV_per_magnetic_atom": -7.7}, {"order": "spins opposed in all of the Co–Co pairs at 3.64 Å, all at 7.51 Å and half at 12.94 Å", "energy_meV_per_magnetic_atom": -7.7}, {"order": "spins opposed in half of the Co–Co pairs at 3.64 Å, none at 7.51 Å and none at 12.94 Å", "energy_meV_per_magnetic_atom": -4.0}, {"order": "parallel spins", "energy_meV_per_magnetic_atom": 0}]}, "structure": {"cell": {"a": 24.757, "b": 7.511, "c": 7.214, "beta": 89.92}, "sites": [["Co", "4e", 0, 0.0314, 0.25], ["C", "8f", 0.0979, 0.2229, 0.1268], ["C", "8f", 0.1037, 0.1341, 0.8384], ["C", "8f", 0.1348, 0.2083, 0.9803], ["C", "8f", 0.1981, 0.3306, 0.647], ["C", "8f", 0.1933, 0.2338, 0.9851], ["C", "8f", 0.2237, 0.2877, 0.8298], ["C", "8f", 0.2207, 0.1968, 0.1505], ["N", "8f", 0.0495, 0.1566, 0.0779], ["N", "8f", 0.0535, 0.1002, 0.8982], ["H", "8f", 0.1042, 0.2727, 0.2657], ["H", "8f", 0.1154, 0.0988, 0.6993], ["H", "8f", 0.1604, 0.4048, 0.664], ["H", "8f", 0.1884, 0.2086, 0.5708], ["H", "8f", 0.1974, 0.1493, 0.2683], ["H", "8f", 0.2253, 0.4089, 0.5606]], "relaxed_in": "r²SCAN+rVV10", "starting_structure": "a measured one from the Crystallography Open Database"}, "ground_state": {"method": "r²SCAN+rVV10", "program": "dft", "energy_above_hull_meV_per_atom": 210}, "notes_on_the_results": {"notes": ["By their coarse meshes of k-points, the list's energies can be several meV off.", "The crystal's relaxation moved far from the starting structure.", "Its volume ends 12% smaller and its cell's b ends 14% shorter than in the measured structure from which it began, which is beyond the usual error.", "Spins are opposed in all of the Co–Co pairs at 3.64 Å. The spins form alternating (001) layers, 3.6 Å apart.", "This is the lowest state found from 15 collinear starts. The list's distances and energies, per Co, are from rougher runs with fewer k-points, on the structure relaxed from parallel spins. With the full k-points, and relaxed only where that promised a gain, this state lies 7.7 meV per Co below parallel spins. Relaxing this order promised next to no gain, so its structure is the one to which the parallel start relaxed. The list leaves out further states, from −4.0 up."]}}